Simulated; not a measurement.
{"formula": "Cs3PO3F2", "space_group": "Fmm2", "property": "relaxed structure and formation energy", "method": {"name": "r²SCAN", "program": "dft", "known_error": "On oxides and halides in our tests, it missed measured formation enthalpies by 0.07 eV per atom and volumes by 1% on average. Its competing phases and elements may have used any of our builds. Put on one zero, their energies agreed within 0.13 meV per atom in nine of ten, but about one magnetic run in fifty ended in another state."}, "notes": ["A learned potential took the relaxation's first steps, and DFT finished it. No distortion of lower symmetry was looked for, except any that an order of spins or orbitals brings, so the crystal may be unstable against one.", "The hull is built from a list of measured and predicted phases of these elements, in the same method. Most of those were relaxed by a learned potential and then loosely by DFT, which in a few left the potential's cell as it was.", "A label such as Cs1 counts that element's sites, in the structure's order.", "The formation energy is relative to bcc Cs, black P (measured enthalpies usually start from red P or else from white P, which lies higher), O₂ molecules and F₂ molecules.", "Our list of phases has no other structure of this formula, so none was compared.", "The gap in r²SCAN is typically 20 to 30% too narrow, by our tests."], "structure": {"cell": {"a": 11.478, "b": 12.038, "c": 11.263}, "sites": [["Cs", "4a", 0, 0, 0], ["Cs", "4a", 0, 0, 0.3711], ["Cs", "8b", 0.25, 0.25, 0.4356], ["Cs", "8d", 0.1933, 0, 0.6772], ["P", "8c", 0, 0.2444, 0.1713], ["O", "8c", 0, 0.1707, 0.5725], ["O", "16e", 0.1108, 0.1778, 0.1842], ["F", "8c", 0, 0.1763, 0.7923], ["F", "8d", 0.2417, 0, 0.9285]], "relaxed_in": "r²SCAN", "before_relaxation": {"source": "a guess, made by putting other elements into another crystal's structure, and relaxing or resizing it with learned potentials", "space_group": "Fmm2", "cell": {"a": 11.488, "b": 12.04, "c": 11.253}, "sites": [["Cs", "4a", 0, 0, 0], ["Cs", "4a", 0, 0, 0.3703], ["Cs", "8b", 0.25, 0.25, 0.4332], ["Cs", "8d", 0.1938, 0, 0.6761], ["P", "8c", 0, 0.2459, 0.1722], ["O", "8c", 0, 0.1678, 0.5748], ["O", "16e", 0.1109, 0.1791, 0.1839], ["F", "8c", 0, 0.177, 0.795], ["F", "8d", 0.2417, 0, 0.9273]]}}, "values": {"formation_energy_eV_per_atom": -2.661, "energy_above_hull_meV_per_atom": 1, "cohesive_energy_eV_per_atom": 4.41, "band_gap_eV": 5.32, "gap_is_direct": true, "least_direct_gap_eV": 5.32, "density_g_per_cm3": 4.4, "volume_Å3_per_atom": 21.61, "magnetic_order": "none", "dimensions_of_bonding": 3, "is_polar": true, "nearest_neighbours_Å": {"P–O": 1.51, "P–F": 1.66, "Cs–F": 2.88}, "neighbours": {"Cs1": "4 F (2 at 2.89 and 2 at 3.16 Å) and 4 O at 3.24 Å", "Cs2": "2 F at 3.03 Å and 6 O (2 at 3.06 and 4 at 3.26 Å)", "Cs3": "4 F (2 at 3.01 and 2 at 3.41 Å) and 6 O (2 at 3.34, 2 at 3.36 and 2 at 3.39 Å)", "Cs4": "4 F (1 at 2.88, 1 at 2.90 and 2 at 3.33 Å) and 4 O (2 at 3.11 and 2 at 3.25 Å) [2 more O at 3.99 Å]", "P": "3 O at 1.51 Å and 1 F at 1.66 Å", "O1 and O2": "1 P at 1.51 Å and 5 Cs at 3.06 to 3.39 Å", "F1": "1 P at 1.66 Å and 5 Cs (1 at 3.16, 2 at 3.33 and 2 at 3.41 Å)", "F2": "6 Cs at 2.88 to 3.03 Å"}, "shortest_distances_of_other_pairs_Å": {"Cs–P": 3.52}, "lowest_mixture_of_other_formulas": [{"formula": "Cs2PO3F", "space_group": "Pnma", "share_of_atoms": 0.778, "formation_energy_eV_per_atom": -2.607, "structure_is_from": "the Materials Project"}, {"formula": "CsF", "space_group": "Fm-3m", "share_of_atoms": 0.222, "formation_energy_eV_per_atom": -2.856, "structure_is_from": "the Materials Project"}], "energy_above_that_mixture_meV_per_atom": 1}, "notes_on_the_results": {"notes": ["The relaxed crystal is itself among the listed phases, one built by analogy with a form of K₃PO₃F₂.", "No moments survive from a start with parallel spins.", "The band gap is direct, at Γ."]}, "run_times": {"relaxation_and_ground_state": ["The learned potential PET-MAD, first guess at the structure, which DFT may not use (18 atoms): 13 s on 4 vCPUs (AMD EPYC).", "r²SCAN single point, 2 runs (18 atoms): 30 s (3×3×3 k-mesh, spin-polarised) and 42 s (5×5×5 k-mesh) on 4 vCPUs (Intel Xeon).", "r²SCAN relaxation (18 atoms, 3×3×3 k-mesh, 5 steps): 19 s on 4 vCPUs (Intel Xeon).", "r²SCAN single point with band energies (18 atoms, 3×3×3 k-mesh, bands at 50 k-points): 18 s on 16 vCPUs (Intel Xeon).", "r²SCAN single point with band energies (18 atoms, 3×3×3 k-mesh, bands at 4 k-points): 26 s on 4 vCPUs (Intel Xeon).", "Together these used 13 vCPU-minutes."]}}